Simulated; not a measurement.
{"material": "rutile TiO₂ with 1 Zn for Ti and 1 W for Ti in 8 formula units, in the lowest arrangement found, stress-free", "wanted": "its permittivity, soft modes and gap, as a capacitor's dielectric", "series": ["rutile TiO₂ with 1 Zn for Ti in 8 formula units, made neutral, in the lowest arrangement found, stress-free: what makes it neutral changes", "rutile TiO₂ with 1 M for Ti and 1 W for Ti in 8 formula units, in the lowest arrangement found, stress-free: M changes", "rutile TiO₂ with n times 1 Zn for Ti and 1 W for Ti, in the lowest arrangement found, stress-free: the share changes"], "method": "Plane-wave PAW DFT in VASP 6.6.1 (a patched build, r10), at 0 K and without spin, in a neutral periodic cell, Ti₆ZnWO₁₆. It has a cutoff of 600 eV, mostly the GW potentials, a correction for Pulay stress, and 16 k-points, moved a quarter of a step off Γ. The learned potential PET-MAD relaxed all 4 distinct arrangements of the added and missing atoms. It then searched for distortions from 37 shaken starts, and PBEsol relaxed its lowest 3 minima and went on from the lowest. Each functional relaxed the atoms and the lattice itself, and went on downhill wherever a vibration at Γ was unstable, alone or with a strain, whose stiffness was taken from the learned potential. So only distortions with this cell's period were tried. Force constants are by central differences: along all 69 directions in PBEsol, and along the soft and polar ones (12 in r²SCAN+rVV10 and 13 in the LDA) in the others, with PBEsol's between the rest. Optical permittivities and Born charges are by perturbation theory, which VASP doesn't have for meta-GGAs. So each permittivity that is labelled r²SCAN+rVV10 has that functional's structure and forces, but PBEsol's optical part and Born charges on that structure. For fields of 1 MV/cm, the atoms are relaxed at fixed strain under the field's forces on their zero-field Born charges, with the symmetry that the field leaves. Gaps are on a finer mesh through Γ. A hybrid's is for the r²SCAN+rVV10 structure, as PBEsol's gap there plus the hybrid's change from it on a coarse mesh. The dielectric-dependent hybrid is PBE0 with its share of exact exchange set to 1 over PBEsol's mean optical permittivity there. In r²SCAN+rVV10 the force on an atom of Zn has a numerical ripple as it crosses the real-space grid. That was measured by sliding the whole crystal rigidly, at one k-point, and taken off the force constants, though some of it remains in the structure and in the values in a field. ", "definitions": "Permittivities are relative and at fixed strain, for one domain with classical ions at 0 K, and have no part from moving walls, hopping defects or carriers. a, b and c are the conventional axes of the ideal rutile structure, as this cell deforms them. Where it shears them, values along a, b and c are along the three perpendicular directions that lie nearest to them. A mean is a third of the trace. A numerical range is for every force constant being 0.1 eV/Å² stiffer or softer, and a permittivity is given as over a value where a direction that carries a dipole is too flat to resolve. The permittivity between two fields is the change in electric displacement over the change in field, each applied to the relaxed cell. An axis's soft mode is the lowest transverse vibration that gives at least a tenth of the ions' permittivity along it, or else the one that gives most. Where several give about a tenth, a slight change in the forces can change which that is. A negative frequency is an imaginary one. A polar distortion is one that allows a polarisation which the ions on their ideal sites wouldn't, and may be only a dopant's off-centring. Shifts are from the nearest ideal sites, less the anions' mean shift. Their polarisation has no part from the electrons, and includes that of the atoms that move around a dopant or vacancy, which isn't ferroelectricity. Space groups hold within 0.012 Å, and coordinations are Hoppe's effective ones. A cell's framework is the bonds of the cations on Ti's sites, up to 1.3 times each one's mean length. The cell counts as its phase while it keeps most of the ideal framework's bonds, gains few others, and keeps roughly its shape, so it may be tilted, distorted, or rebuilt around a dopant.", "known_errors": ["Against measurements, where the first method is judged by marks that were set beforehand. In these checks alone, a cell with any polar distortion counts as having a 1/ε of 0, since none of the measured crystals is ferroelectric.", "1/ε of rutile, anatase, SnO₂ and GeO₂ at room temperature, in r²SCAN+rVV10, PBEsol and the LDA: 7 values are off by a mean 27%, 31% and 21%, or with signs −23%, −31% and −19% (mark 20%). That misses.", "1/ε of rutile, titanates and BaZrO₃ under 50 K, in r²SCAN+rVV10, PBEsol and the LDA: 6 values are off by a mean 32%, 49% and 31%, or with signs −27%, −49% and −2.7% (mark 20%). That misses.", "1/ε between undoped oxides or their axes, in r²SCAN+rVV10, PBEsol and the LDA: 20 changes are off by 23%, 24% and 26% of their mean size (mark 50%); the sign is right in 20, 20 and 20 of 20 (mark 80%). That passes. Scored again afterwards, with each polar cell's own permittivity: 20 changes are off by 24%, 26% and 26% of their mean size; the sign is right in 20, 19 and 20 of 20.", "1/ε with doping or alloying, in rutile, perovskites and MgO, where Al in rutile has only a sign, in r²SCAN+rVV10, PBEsol and the LDA: 7 changes are off by 132%, 122% and 136% of their mean size (mark 50%); the sign is right in 8, 5 and 7 of 10 (mark 80%). That misses. Scored again afterwards, with each polar cell's own permittivity: 7 changes are off by 62%, 72% and 63% of their mean size; the sign is right in 8, 6 and 7 of 10.", "SrTiO₃'s permittivity between ±1 MV/cm at room temperature, from a fit that is probably extrapolated, and which of two directions in rutile a field lowers more, in r²SCAN+rVV10, PBEsol and the LDA: 1 value is off by 39%, 54% and 17%, or with signs 39%, 54% and 17% (mark 30%); the sign is right in 1, 1 and 1 of 1 (mark 100%). That misses.", "Undoped oxides' soft modes at room temperature, in r²SCAN+rVV10, PBEsol and the LDA: 11 values are off by a mean 17%, 27% and 15%, or with signs −14%, −27% and −9% (mark 15%). That misses.", "Undoped oxides' lattice constants at room temperature, in r²SCAN+rVV10, PBEsol and the LDA: 12 values are off by a mean 0.2%, 0.3% and 1.2%, or with signs −0.2%, −0.3% and −1.2% (mark 0.5%). That passes.", "Undoped oxides' optical permittivity, which for the first method is PBEsol's on its structure, in r²SCAN+rVV10, PBEsol and the LDA: 7 values are off by a mean 15%, 16% and 15%, or with signs 15%, 16% and 15% (mark 10%). That misses.", "Undoped oxides' gaps, mostly optical ones, in HSE06, the dielectric-dependent hybrid, r²SCAN+rVV10, PBEsol and the LDA: 18 values are off by a mean 8%, 6%, 29%, 42% and 40%, or with signs −2.6%, 3.0%, −29%, −42% and −40% (mark 10%); 11 changes are off by 38%, 20%, 38%, 48% and 43% of their mean size (mark 50%); the sign is right in 10, 11, 10, 9 and 10 of 11 (mark 80%). That passes.", "Undoped rutile TiO₂ is much too soft here. Its permittivity in r²SCAN+rVV10 is about 270 along a and 440 along c, against a measured 90 and 167 at room temperature, and 115 and 251 at 4 K (Samara and Peercy). So it probably turns polar too readily with strain or dopants. In PBEsol even the stress-free crystal distorts, by its vibration at (½, ½, ¼), which the real one doesn't.", "A ferroelectric cell's permittivity is that of one frozen domain. So a dopant or strain that makes it more polar can lower it here, and yet raise it at room temperature, by bringing the Curie point nearer. No such permittivity has a check against measurements.", "A finer k-mesh moved a soft mode's force constant by up to 0.1 eV/Å² in rutile, anatase and SrTiO₃, which is about 3% of a permittivity of 100, and 30% of one of 1,000. Equivalent axes can differ by as much. Four cases were repeated whole on finer meshes, which moved their gaps by under 1%.", "In the first 63 repeats in Quantum ESPRESSO, with other potentials, PBEsol's 1/ε differed by a median 3%. Soft crystals differed more: KTaO₃'s permittivity was about 330 here and 2,500 there, and BaO's 109 and 75.", "A doped cell is one arrangement, and not an average over them. So the arrangement, and the cell's shape, can decide the sign of a change, and of a trend with the share.", "The learned potential slightly favours polar forms. Of the first 135 cells that were searched again from another seed, two ended lower, by 1 and 4 meV per formula unit. "], "doubts": ["Some of these results are doubtful; see the notes after them."], "static_permittivity_along_a_b_c": {"r²SCAN+rVV10": [210, 210, 72.8], "PBEsol": [270, 290, 88.3], "LDA": [130, 130, 76.3]}, "mean_static_permittivity": {"r²SCAN+rVV10": 164, "PBEsol": 216, "LDA": 112}, "principal_static_permittivities": {"r²SCAN+rVV10": [72.3, 89.8, 330], "PBEsol": [87.4, 95.5, 465], "LDA": [76.3, 101, 160]}, "optical_permittivity_along_a_b_c": {"PBEsol on the r²SCAN+rVV10 structure": [6.89, 6.89, 7.39], "PBEsol": [6.86, 6.85, 7.36], "LDA": [7.09, 7.09, 7.58]}, "along b (the most polarisable axis in PBEsol)": {"static_permittivity's_numerical_range": {"r²SCAN+rVV10": [147, "no upper bound"], "PBEsol": [170, "no upper bound"], "LDA": [116, 159]}, "permittivity_between_fields_of_±1_MV_per_cm": {"r²SCAN+rVV10": 119, "PBEsol": 129, "LDA": 119}, "polarisation_gained_in_each_field_uC_per_cm2": {"r²SCAN+rVV10": [10.28, 10.53], "PBEsol": [12.48, 10.2], "LDA": [9.36, 11.57]}, "energy_stored_in_each_field_J_per_cm3": {"r²SCAN+rVV10": [4.47, 4.57], "PBEsol": [4.43, 4.51], "LDA": [4.33, 5.89]}}, "soft_mode_along_a_b_c_per_cm": {"r²SCAN+rVV10": [24, 24, 127], "PBEsol": [19, 19, 120], "LDA": [37, 37, 128]}, "its_share_of_the_ions'_permittivity": {"r²SCAN+rVV10": [0.62, 0.62, 0.21], "PBEsol": [0.68, 0.7, 0.24], "LDA": [0.32, 0.32, 0.21]}, "the_cell's_lowest_and_highest_optical_vibration_per_cm": {"PBEsol": [19, 879]}, "gap_eV": {"r²SCAN+rVV10": 2.38, "PBEsol": 2.02, "LDA": 1.95, "HSE06": 3.49, "dielectric-dependent hybrid": 3.27}, "dielectric-dependent_hybrid's_share_of_exact_exchange": 0.142, "space_group": {"r²SCAN+rVV10": "Cm, with a polar distortion", "PBEsol": "P1, with a polar distortion", "LDA": "Cm, with a polar distortion"}, "a_b_c_A": {"r²SCAN+rVV10": [4.614, 4.614, 2.977], "PBEsol": [4.625, 4.625, 2.966], "LDA": [4.58, 4.58, 2.943]}, "angles_deg": {"r²SCAN+rVV10": [89.9, 89.9, 89.2], "PBEsol": [89.9, 89.9, 89.1], "LDA": [89.9, 89.9, 89.3]}, "volume_per_formula_unit_A3": {"r²SCAN+rVV10": 31.68, "PBEsol": 31.72, "LDA": 30.86}, "mean_polar_shift_of_Ti_along_a_b_c_A": {"r²SCAN+rVV10": [0.001, 0.001, -0.056], "PBEsol": [0.003, -0.001, -0.061], "LDA": [0.003, 0.003, -0.056]}, "polarisation_of_the_ions'_shifts_by_formal_charges_uC_per_cm2": {"r²SCAN+rVV10": 9.1, "PBEsol": 9.7, "LDA": 8.7}, "what_explains_them_in_r²SCAN+rVV10": {"by_element": {"Ti": {"mean_bond_A": 1.943, "shortest_bond_A": 1.815, "coordination": 5.6, "largest_shift_A": 0.16, "mean_PBEsol_born_charge_along_a_b_c_e": [6.01, 6.01, 6.77]}, "W": {"mean_bond_A": 1.902, "shortest_bond_A": 1.805, "coordination": 5.7, "largest_shift_A": 0.15, "mean_PBEsol_born_charge_along_a_b_c_e": [8.43, 8.43, 7.6]}, "Zn": {"mean_bond_A": 2.063, "shortest_bond_A": 2.004, "coordination": 5.8, "largest_shift_A": 0.07, "mean_PBEsol_born_charge_along_a_b_c_e": [2.43, 2.43, 2.97]}, "O": {"largest_shift_A": 0.17, "mean_PBEsol_born_charge_along_a_b_c_e": [-2.93, -2.93, -3.2]}}, "framework's_bonds": {"ideal": 48, "lost": 0, "new": 0}, "valence_edge": {"over_the_mean_potential_at_the_oxygen_cores_eV": 122.82, "elements'_shares": {"O": 0.98}}, "conduction_edge": {"over_the_mean_potential_at_the_oxygen_cores_eV": 125.2, "elements'_shares": {"Ti": 0.75, "W": 0.17, "O": 0.07}}}, "changes": {"from": "rutile TiO₂, stress-free", "1000 over the mean static permittivity": {"r²SCAN+rVV10": 3.0, "PBEsol": 2.5, "LDA": 4.8, "methods_agree_on_the_sign": "yes"}, "the permittivity between fields of ±1 MV/cm along the most polarisable axis": {"r²SCAN+rVV10": -185.0, "PBEsol": -286.0, "LDA": -153.0, "methods_agree_on_the_sign": "yes"}, "the gap, in eV": {"r²SCAN+rVV10": 0.17, "PBEsol": 0.15, "LDA": 0.11, "HSE06": 0.09, "dielectric-dependent hybrid": 0.27, "methods_agree_on_the_sign": "yes"}}, "r²SCAN+rVV10_structure": {"cell_A": [[4.647, 4.647, 0.008], [4.58, -4.58, 0.0], [-4.619, -0.038, -5.957]], "fractional_positions": {"Ti": "0.3755 0.8847 0.7695; 0.1273 0.6369 0.2738; 0.2746 0.2539 0.5078; 0.9948 0.0049 0.0099; 0.7269 0.7406 0.4812; 0.5207 0.5016 0.0032", "W": "0.8945 0.3732 0.7464", "Zn": "0.6127 0.1192 0.2384", "O": "0.3762 0.1805 0.7507; 0.3762 0.5702 0.7507; 0.0498 0.7486 0.4972; 0.4405 0.7472 0.4944; 0.1251 0.3201 0.2507; 0.1251 0.9306 0.2507; 0.1899 0.4968 0.9935; 0.8705 0.0761 0.7457; 0.8705 0.6696 0.7457; 0.5629 0.2613 0.5226; 0.9643 0.2602 0.5205; 0.6227 0.4332 0.2478; 0.2761 0.9880 0.9760; 0.6939 0.9893 0.9786; 0.6227 0.8147 0.2478; 0.8065 0.4986 0.9973"}}, "notes_on_the_results": {"doubts": ["In r²SCAN+rVV10 and PBEsol a vibration that carries a dipole is so soft that the static permittivity along b (the most polarisable axis in PBEsol) is uncertain by more than 20%.", "The functionals end in different space groups, which adds to their differences.", "In r²SCAN+rVV10, PBEsol and the LDA the cell is polar, so its permittivity may be a frozen ferroelectric's, and far from that at room temperature."]}, "run_times": ["a search with the learned potential PET-MAD, 3 runs (24 atoms): 94 to 155 s each on 16 vCPUs (AMD EPYC).", "PBEsol relaxation in VASP, 10 runs (24 atoms): 80 to 555 s each on 16 vCPUs (AMD EPYC, Intel Xeon).", "PBEsol forces on displaced atoms in VASP, 13 runs (24 atoms): 927 to 1,337 s each on 16 vCPUs (AMD EPYC).", "r²SCAN+rVV10 relaxation in VASP, 4 runs (24 atoms): 407 to 1,797 s each on 16 vCPUs (AMD EPYC).", "PBEsol permittivity and Born charges by perturbation theory in VASP, 3 runs (24 atoms): 869 to 2,608 s each on 16 vCPUs (AMD EPYC).", "r²SCAN+rVV10 forces on displaced atoms in VASP, 7 runs (24 atoms): 627 to 1,205 s each on 16 vCPUs (AMD EPYC, Intel Xeon).", "r²SCAN+rVV10 forces on a crystal that slides across the grid in VASP, 2 runs (24 atoms): 455 to 541 s each on 16 vCPUs (Intel Xeon).", "r²SCAN+rVV10 relaxation under constant forces in VASP, 5 runs (24 atoms): 1,014 to 1,899 s each on 16 vCPUs (AMD EPYC).", "r²SCAN+rVV10 levels on a fine mesh in VASP (24 atoms): 753 s on 16 vCPUs (AMD EPYC).", "PBEsol relaxation under constant forces in VASP, 2 runs (24 atoms): 779 to 802 s each on 16 vCPUs (AMD EPYC).", "PBEsol levels on a fine mesh in VASP, 4 runs (24 atoms): 339 to 513 s each on 16 vCPUs (AMD EPYC).", "LDA relaxation in VASP, 3 runs (24 atoms): 98 to 580 s each on 16 vCPUs (AMD EPYC).", "LDA forces on displaced atoms in VASP, 5 runs (24 atoms): 179 to 582 s each on 16 vCPUs (AMD EPYC).", "LDA permittivity and Born charges by perturbation theory in VASP (24 atoms): 2,979 s on 16 vCPUs (AMD EPYC).", "LDA relaxation under constant forces in VASP, 2 runs (24 atoms): 574 to 685 s each on 16 vCPUs (AMD EPYC).", "LDA levels on a fine mesh in VASP (24 atoms): 274 s on 16 vCPUs (AMD EPYC).", "HSE06 single point in VASP, 3 runs (24 atoms): 910 to 3,614 s each on 32 vCPUs (AMD EPYC, Intel Xeon).", "dielectric-dependent hybrid single point in VASP (24 atoms): 762 s on 32 vCPUs (AMD EPYC).", "a search with the learned potential PET-MAD (24 atoms): 90 s on 32 vCPUs (Intel Xeon)."]}